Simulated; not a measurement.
{"formula": "SrAcAlS4", "space_group": "P2_1/m", "property": "spin–orbit splittings at the band edges", "method": {"name": "r²SCAN with spin–orbit coupling", "program": "dft", "known_error": "In our tests on 11 semiconductors with no atom heavier than tellurium, r²SCAN's split-off energies were typically 5% under the measured ones (in Carrier and Wei, arXiv:cond-mat/0403409), while its gaps are usually too narrow, and its spin splittings have had only one test against measurement (Sakano et al., arXiv:1205.3005)."}, "notes": ["The bands, and so the gap, were made self-consistent with spin–orbit coupling, with no atom moved.", "The crystal has an inversion, which with time reversal keeps every level twofold, so no band's spins are split.", "Coordinates of k are in the reciprocal axes of the conventional cell.", "The remaining notes are on the crystal's structure and ground state.", "The gap in r²SCAN+rVV10 is typically 20 to 30% too narrow, by our tests."], "structure": {"cell": {"a": 6.717, "b": 6.659, "c": 8.267, "beta": 107.85}, "sites": [["Sr", "2e", 0.23, 0.25, 0.4316], ["Al", "2e", 0.7257, 0.25, 0.7961], ["Ac", "2e", 0.2783, 0.25, 0.9468], ["S", "2e", 0.9023, 0.25, 0.0762], ["S", "2e", 0.9259, 0.25, 0.6268], ["S", "4f", 0.4993, 0.005, 0.2578]], "relaxed_in": "r²SCAN+rVV10", "starting_structure": "a calculated one from the Alexandria database"}, "values": {"r²SCAN_gap_without_the_coupling_eV": 2.39, "r²SCAN_gap_with_the_coupling_eV": 2.39, "valence_top_at": "Γ", "conduction_bottom_at": "zone-boundary point k = (0.5, 0, 0)", "valence_spin_splitting_meV": 0, "valence_spin_splitting_coefficient_α_eV_Å": 0, "conduction_spin_splitting_meV": 0, "conduction_spin_splitting_coefficient_α_eV_Å": 0}, "ground_state": {"method": "r²SCAN+rVV10", "program": "dft", "energy_above_hull_meV_per_atom": 30, "magnetic_order": "none"}, "notes_on_the_results": {"notes": ["Without the coupling, neither edge is a threefold level that lies clear of the other bands, so no split-off energy is given."]}, "run_times": {"this_property": ["r²SCAN single point (14 atoms, 24 k-points): 9 s on 4 vCPUs (AMD EPYC).", "r²SCAN single point (14 atoms, 120 k-points): 14 s on 16 vCPUs (Intel Xeon).", "r²SCAN single point with band energies (14 atoms, 24 k-points, bands at 76 k-points): 12 s on 16 vCPUs (Intel Xeon).", "r²SCAN single point with band energies (14 atoms, 24 k-points, bands at 20 k-points): 11 s on 4 vCPUs (AMD EPYC).", "r²SCAN+SOC single point with band energies (14 atoms, 24 k-points, with a search for the band edges over many further k-points): 6.2 min on 16 vCPUs (Intel Xeon).", "Together these used 1.8 vCPU-hours."]}}